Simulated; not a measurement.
{"material": "amorphous Si₇₅Ca₂₅ oxynitride with 32% N", "family": "silicate glasses and oxynitrides", "design": {"base": "Si", "second": "Ca", "second_percent": 25, "third": null, "third_percent": 0, "fourth": null, "fourth_percent": 0, "nitrogen": 32}, "nominal_atomic_percent": {"Ca": 9.97, "N": 19.24, "O": 40.89, "Si": 29.9}, "method": "One cell of this glass, which learned potentials quenched from the melt and DFT then relaxed. One cell's values scatter about the glass's. Springs kept the hot anions from pairing. So fast a quench leaves more disorder than a real glass has, and the composition may really crystallise or unmix. VASP then calculated the cells in r²SCAN+rVV10 at one k-point, without spin. A cell counts as relaxed if no force is over 0.15 eV/Å. A learned potential proposes how the ions follow a strain or a field, and directions in which it slides are pinned. That can leave one cell's modulus a fifth too high. The moduli are Voigt's averages, an upper bound. Neighbours are counted within 1.32 times the cation's usual distance to its three nearest anions, and their means are over the cations. The mean bond length averages each kind of bond's median. The formation energy is from the elements' crystals and molecules, whose runs had their own cutoff and k-meshes, with no correction. The electrons' responses are plain r²SCAN's. The spectrum is of independent electrons on a finer mesh, with the empty bands raised by HSE06's shift. Tauc's line is fitted where α is 30,000 to 200,000 per cm, and no gap is given where it ends well below the cells' lowest transitions. The index is at 633 nm, from ε∞ in a finite field, with that spectrum's dispersion.", "check_against_measurements": {"summary": "Against measurements on dense films and bulk glasses of oxides and oxynitrides, this method's mean error, and its root-mean-square error in a change, were: density 1% low and 5% (45 cases); Young's modulus 18% low and 21% (29 cases); index 1% high and 3% (34 cases); dielectric constant κ 3% low and 37% (76 cases); Tauc gap 13% low and 23% (31 cases, and 1 with no value). Over amorphous materials of all sorts, they were 1% high and 2% for 50 bond lengths, and 1% high and 13% for 53 coordination numbers. No formation energy or thermal conductivity was compared.", "properties": {"density": {"bar": "met", "least_change_taken_as_resolved": "12%"}, "Young's modulus": {"bar": "missed, with an error in a change of 21% (23% among films), against a bar of 11% and 64% for predicting no change", "least_change_taken_as_resolved": "26%"}, "refractive index": {"bar": "missed, with an error in a change of 4.1% among films, against a bar of 3.5% and 19% for predicting no change", "least_change_taken_as_resolved": "7%"}, "dielectric constant κ": {"bar": "missed, with an error in a change of 37% (45% among films), against a bar of 15% and 90% for predicting no change", "least_change_taken_as_resolved": "45%"}, "Tauc gap": {"bar": "missed, with an error in a change of 23%, against a bar of 9% and 39% for predicting no change", "least_change_taken_as_resolved": "26%"}, "mean bond length": {"bar": "missed, with an error in a change of 2.7% among films, against a bar of 2% and 22% for predicting no change", "least_change_taken_as_resolved": "4%"}, "mean coordination number": {"bar": "missed, with an error in a change of 13% (15% among films), against a bar of 10% and 69% for predicting no change", "least_change_taken_as_resolved": "17%"}}}, "atoms_in_the_cell": {"Ca": 10, "N": 20, "O": 42, "Si": 31}, "density_g_per_cm3": 2.783, "youngs_modulus_gpa": 106.268, "mean_coordination": 4.488, "mean_bond_length_angstrom": 1.932, "formation_energy_ev_per_atom": -2.452, "static_dielectric_constant": 7.972, "refractive_index": 1.721, "tauc_gap_ev": 5.711, "bulk_modulus_gpa": 70.929, "shear_modulus_gpa": 42.497, "electronic_dielectric_constant": 2.904, "hse06_gap_between_levels_at_gamma_ev": 4.748, "failures": [], "structure_from_the_learned_potential": {"cubic_cell_side_angstrom": 11.009, "positions_angstrom": {"Ca": [[3.364, 9.295, 9.225], [2.479, 4.334, 1.144], [7.706, 2.522, 3.454], [10.113, 9.225, 0.377], [7.263, 6.272, 5.698], [4.804, 5.128, 8.894], [10.434, 10.861, 3.268], [7.318, 8.714, 3.241], [0.326, 10.42, 8.245], [9.776, 3.048, 7.157]], "N": [[5.311, 5.38, 0.192], [6.005, 8.315, 5.418], [2.983, 9.488, 1.005], [5.413, 8.178, 0.938], [1.728, 8.563, 7.497], [5.25, 0.037, 0.638], [5.105, 10.905, 5.493], [7.035, 0.51, 9.5], [1.728, 6.026, 8.754], [3.307, 8.691, 5.103], [1.029, 7.973, 10.9], [4.844, 2.807, 1.514], [0.412, 5.149, 10.887], [0.656, 1.475, 4.323], [5.661, 2.071, 7.263], [8.254, 7.225, 7.564], [9.499, 0.394, 10.686], [10.795, 6.198, 4.165], [2.997, 1.784, 6.034], [0.798, 3.833, 5.619]], "O": [[6.391, 4.691, 7.204], [4.439, 0.17, 8.094], [7.6, 6.504, 3.44], [9.26, 4.781, 8.996], [7.864, 7.08, 0.842], [9.755, 3.728, 3.994], [7.559, 9.701, 0.733], [3.22, 4.146, 4.809], [6.913, 8.326, 9.604], [9.49, 5.431, 1.879], [1.698, 6.342, 6.051], [5.796, 3.627, 4.85], [0.454, 3.447, 8.894], [7.135, 4.441, 1.891], [2.899, 0.033, 3.925], [9.828, 8.597, 2.863], [9.589, 1.654, 2.283], [1.703, 10.706, 9.919], [4.874, 6.12, 5.033], [4.695, 4.996, 2.779], [1.506, 10.655, 6.094], [7.689, 10.342, 4.712], [0.633, 10.649, 1.421], [2.966, 3.965, 10.048], [9.58, 3.066, 10.972], [2.757, 4.003, 7.525], [9.531, 1.017, 7.996], [3.119, 6.733, 1.187], [7.947, 2.88, 5.878], [10.189, 5.59, 6.799], [4.846, 1.989, 9.94], [3.915, 7.029, 7.156], [4.963, 9.71, 3.02], [2.821, 1.218, 0.726], [7.054, 9.777, 7.331], [9.056, 9.628, 8.874], [1.343, 7.815, 2.629], [0.764, 4.002, 2.818], [0.48, 8.714, 4.904], [7.511, 1.484, 1.022], [10.347, 7.108, 9.186], [4.14, 7.275, 9.766]], "Si": [[4.651, 4.692, 4.341], [9.442, 6.24, 8.165], [5.622, 1.192, 8.773], [7.926, 5.889, 2.012], [10.422, 4.959, 3.061], [6.915, 8.244, 0.192], [9.194, 1.654, 0.72], [4.494, 6.824, 0.25], [1.895, 4.317, 8.95], [8.753, 0.281, 9.19], [1.987, 0.807, 5.031], [0.288, 3.042, 4.147], [2.465, 3.437, 6.048], [5.497, 4.317, 1.462], [6.495, 3.316, 6.396], [1.779, 9.029, 5.878], [4.411, 1.602, 0.495], [4.113, 10.046, 4.371], [6.557, 9.882, 5.77], [1.931, 10.846, 0.508], [0.674, 6.597, 10.046], [6.907, 0.199, 0.213], [7.829, 8.669, 8.263], [4.519, 7.584, 5.688], [4.467, 1.011, 6.607], [2.059, 8.009, 1.18], [10.398, 4.13, 10.074], [2.267, 6.974, 7.476], [4.613, 9.641, 1.399], [0.359, 5.549, 5.67], [0.046, 7.83, 3.591]]}}, "structure_relaxed_by_dft": {"cubic_cell_side_angstrom": 10.988, "positions_angstrom": {"Ca": [[3.352, 9.28, 9.224], [2.489, 4.292, 1.148], [7.678, 2.493, 3.456], [10.09, 9.196, 0.382], [7.254, 6.255, 5.682], [4.803, 5.129, 8.874], [10.377, 10.822, 3.281], [7.313, 8.689, 3.223], [0.336, 10.405, 8.233], [9.769, 3.038, 7.14]], "N": [[5.307, 5.37, 0.186], [6.008, 8.306, 5.399], [2.975, 9.47, 1.011], [5.405, 8.162, 0.941], [1.728, 8.545, 7.492], [5.244, 0.038, 0.633], [5.096, 10.886, 5.479], [7.019, 0.515, 9.477], [1.728, 6.01, 8.741], [3.305, 8.677, 5.089], [1.028, 7.963, 10.88], [4.813, 2.809, 1.527], [0.42, 5.137, 10.864], [0.629, 1.456, 4.325], [5.647, 2.071, 7.248], [8.23, 7.214, 7.545], [9.447, 0.381, 10.683], [10.775, 6.181, 4.153], [2.99, 1.787, 6.012], [0.795, 3.822, 5.602]], "O": [[6.395, 4.69, 7.196], [4.416, 0.173, 8.085], [7.591, 6.477, 3.422], [9.233, 4.765, 8.979], [7.854, 7.059, 0.822], [9.722, 3.722, 3.984], [7.543, 9.684, 0.754], [3.208, 4.143, 4.774], [6.894, 8.339, 9.583], [9.486, 5.424, 1.849], [1.701, 6.326, 6.045], [5.782, 3.619, 4.847], [0.454, 3.435, 8.871], [7.139, 4.409, 1.874], [2.884, 0.036, 3.906], [9.795, 8.564, 2.859], [9.573, 1.65, 2.293], [1.697, 10.693, 9.91], [4.877, 6.107, 5.039], [4.717, 5.013, 2.768], [1.515, 10.636, 6.092], [7.682, 10.342, 4.678], [0.612, 10.616, 1.429], [2.967, 3.942, 10.033], [9.561, 3.056, 10.951], [2.768, 4.012, 7.501], [9.524, 1.019, 7.985], [3.113, 6.712, 1.191], [7.942, 2.872, 5.866], [10.167, 5.576, 6.785], [4.839, 1.993, 9.933], [3.921, 7.021, 7.148], [4.967, 9.697, 3.014], [2.808, 1.216, 0.744], [7.056, 9.779, 7.307], [9.048, 9.61, 8.858], [1.343, 7.806, 2.632], [0.758, 3.98, 2.798], [0.471, 8.703, 4.903], [7.489, 1.499, 1.029], [10.324, 7.093, 9.169], [4.117, 7.264, 9.754]], "Si": [[4.646, 4.692, 4.324], [9.415, 6.226, 8.15], [5.604, 1.199, 8.758], [7.918, 5.864, 1.988], [10.397, 4.946, 3.046], [6.902, 8.233, 0.19], [9.172, 1.657, 0.731], [4.487, 6.809, 0.257], [1.899, 4.305, 8.931], [8.734, 0.282, 9.172], [1.975, 0.808, 5.017], [0.277, 3.024, 4.132], [2.464, 3.436, 6.027], [5.497, 4.306, 1.453], [6.489, 3.312, 6.387], [1.778, 9.011, 5.874], [4.397, 1.601, 0.504], [4.102, 10.034, 4.357], [6.554, 9.877, 5.747], [1.918, 10.825, 0.524], [0.677, 6.588, 10.028], [6.906, 0.207, 0.213], [7.817, 8.66, 8.24], [4.521, 7.577, 5.68], [4.452, 1.011, 6.593], [2.057, 7.992, 1.181], [10.379, 4.121, 10.056], [2.273, 6.957, 7.469], [4.608, 9.628, 1.398], [0.362, 5.532, 5.658], [0.044, 7.811, 3.59]]}}, "run_times": ["melt and quench on the learned potential PET-MAD-S 1.6 (with VASP's single points, to correct its pressure), 6 runs (95 to 103 atoms): 7,524 to 8,215 s each on 4 vCPUs (AMD EPYC).", "r²SCAN+rVV10 relaxation in VASP, 6 runs (95 to 103 atoms): 365 to 679 s each on 16 vCPUs (AMD EPYC).", "r²SCAN response to a field in VASP, 4 runs (95 to 103 atoms): 1,269 to 2,662 s each on 16 vCPUs (AMD EPYC, Intel Xeon).", "r²SCAN+rVV10 force constants in VASP, 4 runs (95 to 103 atoms): 347 to 1,013 s each on 16 vCPUs (AMD EPYC, Intel Xeon).", "r²SCAN+rVV10 elastic constants in VASP, 6 runs (95 to 103 atoms): 556 to 1,451 s each on 16 vCPUs (AMD EPYC, Intel Xeon).", "HSE06 levels in VASP, 4 runs (95 to 103 atoms): 133 to 219 s each on 16 vCPUs (AMD EPYC, Intel Xeon).", "r²SCAN optical spectrum in VASP, 4 runs (95 to 103 atoms): 602 to 961 s each on 16 vCPUs (AMD EPYC)."]}